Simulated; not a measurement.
{"material": "amorphous B₀.₈P₀.₂O₁.₇ on monolayer WS₂", "family": "amorphous insulators on monolayer channels", "design": {"channel": "WS2", "host": "B", "guest": "P", "share": 0.2, "nitrogen": 0}, "what": "one periodic stack of amorphous B₀.₈P₀.₂O₁.₇ and monolayer WS₂, with two interfaces", "formula": "W12B40H8O89P10S24", "method": "A stack is periodic, with one perfect trigonal prismatic sheet of 12 formula units between the two faces of a film of the insulator. The film was melted and quenched alone by the learned potential PET-MAD, with every mass set to 25 u, and four hydrogens on each face, which extra anions balance (two H₂O in an oxide). Restraints kept it within 21 Å, the anions apart, and each hydrogen on an anion near its face. That potential, with D3's dispersion, laid the sheet on the film and set the stack's height. Then r²SCAN+rVV10 relaxed its atoms for up to about eight steps at Γ, and r²SCAN at one other k-point lined up the sheet and the film's middle by the potentials at their atoms. The insulator's edges are medians over 6 cells of the glass alone, which PET-MAD quenched and r²SCAN relaxed. They are from PBE0 with 1/ε∞ of exact exchange, in one snapshot of PET-MAD's zero-point and 300 K vibrations. The sheet is cut from the 2H crystal, as r²SCAN+rVV10 relaxes that. Its edges are the free sheet's in HSE06, each moved as spin–orbit coupling moves r²SCAN's. The code is our DFT code, but for the crystal, the spin–orbit shifts and the glass's ε∞, which are VASP's.", "check_against_measurements": {"summary": "This method failed its check, against 20 barriers for holes by photoemission on MoS₂ and WS₂ of one or more layers. A change of insulator was 1.31 eV off (root mean square), where 0.5 was allowed and predicting no change gives 1.28. The values were 1.0 eV off, and the worst, one each of TiO₂ and ZnO, 2.5 eV. Three changes of channel on silica were 0.95 eV off, against 0.57. Six conduction edges by internal photoemission were from 0.4 eV too low to 1.4 eV too high. These figures are from before hydrogen was tethered to the anions in the melt. The channel's gap, which the barrier for electrons subtracts, is unchecked, as are the density, the permittivity and the bonds.", "properties": {}}, "caveats": ["The barriers rest on the dipoles of the film's faces, which the potential and the assumed amount of hydrogen set, and the standard errors leave that out. The potential feels no long-range field, and nothing keeps a film unpolarised. So a stack's barriers are for the film's middle, between faces whose own can differ by 2 eV. An insulator that is grown on a sheet may meet it quite differently, and its screening of the sheet's gap isn't included.", "A stack has a gap if r²SCAN gives it over 0.3 eV at its one k-point. The others are averaged in, and the mean is unsound if they are the majority.", "By our own rule, a cell is partly crystallised if its cations' strongest Bragg peak is over half a perfect crystal's. Glassy ones have 0.15 to 0.4 of it, and some lie between.", "The hybrid's gaps of these glasses can miss those of real films by about 2 eV either way. Silica's is 9.9 eV against a measured 8.9 (Afanas'ev and Stesmans, 2000).", "The quick quench leaves defects in some films, such as molecules of water, or silicon with under four anions."], "this_stack": {"electron_barrier_ev": 4.823, "hole_barrier_ev": 3.083, "r2scan_gap_at_one_k_point_ev": 0.045}, "mean_of_all_stacks": {"electron_barrier_ev": 3.756, "hole_barrier_ev": 4.152, "percent_with_a_gap": 62.5}, "partly_crystallised": false, "strongest_bragg_peak_of_the_cations": 0.15, "closest_pair_across_without_hydrogen": {"atoms": "S–O", "angstrom": 2.88}, "hydrogens_on_no_anion": 0, "oxygens_with_two_or_more_hydrogens": 0, "quench_ps": 14.4, "structure_from_learned_potential": {"lattice_angstrom": [[10.97, 0.0, 0.0], [-5.485, 9.5, 0.0], [0.0, 0.0, 27.858]], "sites_fractional": [["W", 0.1574, 0.6749, 0.0585], ["S", 0.8242, 0.3409, 0.0025], ["S", 0.8247, 0.3406, 0.1147], ["W", 0.3241, 0.0078, 0.0592], ["S", 0.9907, 0.6744, 0.0024], ["S", 0.9907, 0.6745, 0.1145], ["W", 0.1585, 0.1744, 0.059], ["S", 0.8233, 0.8392, 0.0022], ["S", 0.8241, 0.8418, 0.1146], ["W", 0.3241, 0.5075, 0.0596], ["S", 0.9924, 0.1749, 0.0023], ["S", 0.9902, 0.1738, 0.1142], ["W", 0.4902, 0.8408, 0.0586], ["S", 0.159, 0.508, 0.0028], ["S", 0.1569, 0.5089, 0.1142], ["W", 0.4909, 0.341, 0.0594], ["S", 0.1583, 0.0079, 0.0027], ["S", 0.1567, 0.0071, 0.1152], ["W", 0.6573, 0.6744, 0.0591], ["S", 0.3255, 0.3423, 0.0033], ["S", 0.3243, 0.3412, 0.1156], ["W", 0.8246, 0.0069, 0.0579], ["S", 0.4896, 0.6732, 0.0039], ["S", 0.4912, 0.6761, 0.1153], ["W", 0.6577, 0.1742, 0.0586], ["S", 0.3241, 0.8417, 0.0027], ["S", 0.3241, 0.8407, 0.115], ["W", 0.8239, 0.5076, 0.0587], ["S", 0.4907, 0.1748, 0.0032], ["S", 0.4921, 0.1745, 0.1152], ["W", 0.9907, 0.841, 0.0586], ["S", 0.6564, 0.5076, 0.0032], ["S", 0.658, 0.5084, 0.1154], ["W", 0.9912, 0.341, 0.0585], ["S", 0.6569, 0.0071, 0.0022], ["S", 0.6585, 0.0073, 0.1136], ["B", 0.944, 0.3226, 0.4348], ["P", 0.4646, 0.6453, 0.887], ["O", 0.3352, 0.6552, 0.5793], ["O", 0.2387, 0.296, 0.744], ["O", 0.4148, 0.0871, 0.6619], ["O", 0.6685, 0.1477, 0.3157], ["B", 0.9597, 0.9577, 0.6243], ["O", 0.0319, 0.7636, 0.2284], ["O", 0.0687, 0.3801, 0.4598], ["O", 0.015, 0.1253, 0.7188], ["B", 0.9039, 0.0691, 0.6881], ["O", 0.4632, 0.9551, 0.719], ["O", 0.1847, 0.4198, 0.5962], ["O", 0.5123, 0.4231, 0.3634], ["P", 0.3196, 0.7741, 0.6024], ["O", 0.4854, 0.9437, 0.8292], ["P", 0.3243, 0.2771, 0.5078], ["B", 0.3171, 0.5303, 0.5998], ["B", 0.5695, 0.4055, 0.7981], ["O", 0.6428, 0.7019, 0.7585], ["O", 0.4318, 0.8506, 0.6396], ["O", 0.3136, 0.0295, 0.8089], ["B", 0.0243, 0.8847, 0.2354], ["B", 0.4821, 0.0776, 0.7018], ["B", 0.5327, 0.6601, 0.7156], ["O", 0.7793, 0.3693, 0.5635], ["O", 0.2475, 0.9546, 0.5001], ["B", 0.5353, 0.1472, 0.3195], ["O", 0.4985, 0.4481, 0.2793], ["B", 0.7963, 0.7136, 0.5955], ["O", 0.8741, 0.9535, 0.6608], ["O", 0.268, 0.3684, 0.4844], ["O", 0.2599, 0.9938, 0.4166], ["O", 0.8158, 0.0651, 0.2168], ["O", 0.9042, 0.2039, 0.407], ["O", 0.3392, 0.1865, 0.4682], ["B", 0.5655, 0.6196, 0.6316], ["O", 0.5892, 0.8756, 0.233], ["O", 0.3287, 0.2173, 0.6216], ["B", 0.5238, 0.3816, 0.3173], ["O", 0.7626, 0.7972, 0.8376], ["O", 0.5962, 0.4869, 0.8387], ["O", 0.2614, 0.8201, 0.2579], ["P", 0.642, 0.2393, 0.5854], ["B", 0.1306, 0.2572, 0.713], ["O", 0.2221, 0.1912, 0.5458], ["O", 0.9758, 0.5909, 0.5253], ["O", 0.3473, 0.4976, 0.8914], ["O", 0.0843, 0.3726, 0.2094], ["O", 0.8967, 0.8706, 0.2261], ["P", 0.0693, 0.8407, 0.7521], ["O", 0.4091, 0.7509, 0.9012], ["O", 0.9168, 0.8384, 0.5972], ["O", 0.5475, 0.463, 0.4462], ["B", 0.3208, 0.9216, 0.2929], ["B", 0.5965, 0.4489, 0.4019], ["O", 0.5181, 0.7787, 0.7078], ["O", 0.4766, 0.1069, 0.3683], ["B", 0.8048, 0.4026, 0.394], ["O", 0.6676, 0.9248, 0.7926], ["B", 0.1473, 0.3165, 0.4573], ["O", 0.3479, 0.2413, 0.8925], ["O", 0.9099, 0.239, 0.3052], ["O", 0.2242, 0.9926, 0.5839], ["O", 0.4031, 0.5367, 0.7288], ["O", 0.7221, 0.5124, 0.5059], ["O", 0.7274, 0.4659, 0.3994], ["B", 0.1304, 0.3515, 0.2538], ["O", 0.8091, 0.594, 0.5894], ["B", 0.8289, 0.1947, 0.6396], ["P", 0.3594, 0.9579, 0.3851], ["B", 0.4655, 0.2328, 0.8934], ["P", 0.8347, 0.5251, 0.5449], ["B", 0.5681, 0.7519, 0.2486], ["O", 0.4268, 0.5277, 0.6189], ["O", 0.3237, 0.858, 0.5582], ["B", 0.3727, 0.4114, 0.7459], ["B", 0.4353, 0.2012, 0.6363], ["O", 0.0121, 0.1238, 0.3509], ["O", 0.5746, 0.3003, 0.6209], ["P", 0.1338, 0.6805, 0.6838], ["B", 0.6736, 0.0155, 0.2226], ["O", 0.2744, 0.7132, 0.7062], ["O", 0.544, 0.1475, 0.5485], ["O", 0.7036, 0.1687, 0.6187], ["B", 0.1356, 0.5084, 0.2306], ["O", 0.6071, 0.6357, 0.6771], ["O", 0.6478, 0.3385, 0.796], ["O", 0.5989, 0.3429, 0.9024], ["O", 0.01, 0.5418, 0.6896], ["B", 0.0008, 0.1927, 0.3116], ["O", 0.4716, 0.384, 0.7657], ["B", 0.2783, 0.7346, 0.8898], ["B", 0.6656, 0.4669, 0.8766], ["O", 0.4762, 0.3846, 0.5248], ["O", 0.6714, 0.1397, 0.7874], ["B", 0.5269, 0.5774, 0.2685], ["B", 0.0058, 0.1711, 0.3953], ["O", 0.0542, 0.7289, 0.7845], ["B", 0.6035, 0.0042, 0.8002], ["O", 0.1707, 0.7124, 0.6263], ["B", 0.4249, 0.8225, 0.696], ["O", 0.5001, 0.6221, 0.2241], ["O", 0.1131, 0.2046, 0.4274], ["O", 0.5937, 0.7074, 0.2927], ["O", 0.603, 0.6929, 0.9109], ["O", 0.1146, 0.6105, 0.2153], ["O", 0.9515, 0.2746, 0.6158], ["B", 0.2665, 0.9438, 0.5481], ["O", 0.8354, 0.3704, 0.3502], ["B", 0.627, 0.2271, 0.7686], ["O", 0.4025, 0.8682, 0.4095], ["O", 0.1434, 0.0025, 0.2498], ["B", 0.1382, 0.737, 0.236], ["O", 0.1375, 0.3416, 0.6757], ["O", 0.2638, 0.8883, 0.3387], ["O", 0.1931, 0.4874, 0.2728], ["P", 0.6426, 0.7748, 0.8037], ["B", 0.0898, 0.3403, 0.6308], ["B", 0.7984, 0.248, 0.3257], ["O", 0.1096, 0.8102, 0.6972], ["O", 0.456, 0.1014, 0.8869], ["O", 0.7964, 0.5695, 0.8887], ["O", 0.5644, 0.2032, 0.7254], ["B", 0.2812, 0.0402, 0.4629], ["O", 0.8206, 0.1288, 0.6816], ["O", 0.4406, 0.0415, 0.2839], ["B", 0.2117, 0.1132, 0.5945], ["O", 0.6211, 0.101, 0.2134], ["O", 0.5533, 0.2819, 0.3062], ["O", 0.1024, 0.2297, 0.2756], ["O", 0.6628, 0.6906, 0.5957], ["P", 0.3752, 0.9864, 0.8471], ["O", 0.4969, 0.6867, 0.83], ["O", 0.8645, 0.3842, 0.4348], ["O", 0.2697, 0.8515, 0.8765], ["B", 0.5867, 0.455, 0.4915], ["O", 0.0801, 0.0793, 0.6153], ["O", 0.1591, 0.6092, 0.8927], ["H", 0.869, 0.1659, 0.2128], ["H", 0.8874, 0.9544, 0.2261], ["H", 0.5365, 0.0759, 0.2327], ["H", 0.1347, 0.0842, 0.2567], ["H", 0.8422, 0.5422, 0.9122], ["H", 0.7242, 0.7563, 0.8703], ["H", 0.1822, 0.5351, 0.897], ["H", 0.3581, 0.3356, 0.8922]]}, "structure_after_r2scan": {"lattice_angstrom": [[10.97, 0.0, 0.0], [-5.485, 9.5, 0.0], [0.0, 0.0, 27.858]], "sites_fractional": [["W", 0.12, 0.6623, 0.0557], ["S", 0.7878, 0.3292, 0.9992], ["S", 0.7874, 0.3284, 0.1115], ["W", 0.2875, 0.9949, 0.0555], ["S", 0.9541, 0.6625, 0.9997], ["S", 0.9537, 0.6619, 0.112], ["W", 0.1217, 0.1629, 0.0556], ["S", 0.7871, 0.8273, 0.9999], ["S", 0.788, 0.8296, 0.1123], ["W", 0.2864, 0.4939, 0.0566], ["S", 0.9548, 0.162, 0.9993], ["S", 0.9546, 0.1623, 0.1112], ["W", 0.4551, 0.8288, 0.0558], ["S", 0.1219, 0.4958, 0.9996], ["S", 0.1192, 0.4955, 0.1114], ["W", 0.4552, 0.3293, 0.0559], ["S", 0.1209, 0.9955, 0.9994], ["S", 0.122, 0.9959, 0.1116], ["W", 0.6204, 0.663, 0.0565], ["S", 0.2883, 0.3296, 0.9998], ["S", 0.2879, 0.3279, 0.1123], ["W", 0.7874, 0.9941, 0.0554], ["S", 0.4532, 0.6605, 0.0013], ["S", 0.4533, 0.6623, 0.1128], ["W", 0.621, 0.1625, 0.0553], ["S", 0.2878, 0.8283, 0.9996], ["S", 0.2878, 0.8292, 0.1115], ["W", 0.7869, 0.4947, 0.0557], ["S", 0.4542, 0.1625, 0.9997], ["S", 0.4548, 0.1618, 0.1118], ["W", 0.9548, 0.8293, 0.0561], ["S", 0.6206, 0.4971, 0.0001], ["S", 0.6212, 0.4955, 0.1123], ["W", 0.9551, 0.3295, 0.0554], ["S", 0.6207, 0.9945, 0.9991], ["S", 0.6217, 0.996, 0.1112], ["B", 0.8682, 0.2562, 0.4385], ["P", 0.4666, 0.6489, 0.8875], ["O", 0.3593, 0.6532, 0.5816], ["O", 0.2431, 0.3137, 0.7512], ["O", 0.4297, 0.0879, 0.6607], ["O", 0.689, 0.1913, 0.315], ["B", 0.9732, 0.9474, 0.6376], ["O", 0.1086, 0.7961, 0.2146], ["O", 0.9736, 0.2939, 0.472], ["O", 0.018, 0.1387, 0.7272], ["B", 0.9117, 0.0731, 0.6948], ["O", 0.4828, 0.9603, 0.7183], ["O", 0.2023, 0.4178, 0.5977], ["O", 0.5124, 0.4425, 0.3662], ["P", 0.3364, 0.769, 0.6031], ["O", 0.4825, 0.9372, 0.8252], ["P", 0.2755, 0.2496, 0.5116], ["B", 0.3356, 0.5254, 0.6022], ["B", 0.5749, 0.4085, 0.7989], ["O", 0.6547, 0.7057, 0.7608], ["O", 0.4493, 0.8542, 0.6394], ["O", 0.3158, 0.0294, 0.8056], ["B", 0.0705, 0.8929, 0.2297], ["B", 0.4965, 0.0818, 0.7012], ["B", 0.5513, 0.6654, 0.7171], ["O", 0.789, 0.3669, 0.5598], ["O", 0.2675, 0.9528, 0.5012], ["B", 0.558, 0.1923, 0.3178], ["O", 0.4968, 0.4819, 0.284], ["B", 0.8178, 0.7043, 0.5992], ["O", 0.8864, 0.9519, 0.672], ["O", 0.1956, 0.3212, 0.4912], ["O", 0.2921, 0.0029, 0.4181], ["O", 0.8369, 0.0579, 0.2184], ["O", 0.8598, 0.1712, 0.4004], ["O", 0.3005, 0.171, 0.47], ["B", 0.5823, 0.6103, 0.6342], ["O", 0.5937, 0.9011, 0.2269], ["O", 0.3437, 0.2112, 0.6156], ["B", 0.5317, 0.4142, 0.3195], ["O", 0.7688, 0.8028, 0.8405], ["O", 0.6003, 0.4891, 0.8397], ["O", 0.3097, 0.8436, 0.2631], ["P", 0.6556, 0.2374, 0.5837], ["B", 0.1372, 0.2654, 0.7186], ["O", 0.1862, 0.1531, 0.5506], ["O", 0.9297, 0.5687, 0.5013], ["O", 0.3514, 0.5004, 0.8922], ["O", 0.1868, 0.419, 0.205], ["O", 0.9485, 0.8745, 0.2103], ["P", 0.0811, 0.8347, 0.7518], ["O", 0.4079, 0.7527, 0.9], ["O", 0.9304, 0.8257, 0.6122], ["O", 0.5186, 0.4469, 0.4501], ["B", 0.3661, 0.9513, 0.2958], ["B", 0.5831, 0.4494, 0.4071], ["O", 0.5444, 0.7876, 0.7054], ["O", 0.4987, 0.1573, 0.3678], ["B", 0.7788, 0.3895, 0.4014], ["O", 0.6747, 0.9274, 0.7929], ["B", 0.0746, 0.26, 0.4635], ["O", 0.3535, 0.2392, 0.8896], ["O", 0.9315, 0.285, 0.3069], ["O", 0.2291, 0.9761, 0.5858], ["O", 0.4171, 0.5472, 0.7294], ["O", 0.6684, 0.4798, 0.5186], ["O", 0.7133, 0.4654, 0.407], ["B", 0.1638, 0.3766, 0.2531], ["O", 0.8488, 0.6039, 0.5821], ["B", 0.8433, 0.1929, 0.6392], ["P", 0.4142, 0.0044, 0.3877], ["B", 0.4714, 0.2308, 0.8905], ["P", 0.8178, 0.5116, 0.5366], ["B", 0.5732, 0.78, 0.245], ["O", 0.443, 0.5217, 0.6228], ["O", 0.3342, 0.8478, 0.5585], ["B", 0.3808, 0.4215, 0.7488], ["B", 0.4498, 0.1993, 0.6333], ["O", 0.0018, 0.1316, 0.345], ["O", 0.5902, 0.3007, 0.619], ["P", 0.1558, 0.6756, 0.6855], ["B", 0.7025, 0.0374, 0.2215], ["O", 0.2993, 0.7182, 0.7073], ["O", 0.553, 0.1408, 0.5486], ["O", 0.7211, 0.1709, 0.6167], ["B", 0.2178, 0.5481, 0.228], ["O", 0.6248, 0.6341, 0.6802], ["O", 0.65, 0.3383, 0.7975], ["O", 0.6041, 0.34, 0.9013], ["O", 0.0382, 0.5343, 0.6931], ["B", 0.0055, 0.2187, 0.3091], ["O", 0.4795, 0.3904, 0.766], ["B", 0.2773, 0.7339, 0.8866], ["B", 0.6694, 0.4672, 0.8773], ["O", 0.4235, 0.3686, 0.5268], ["O", 0.6749, 0.1406, 0.7885], ["B", 0.532, 0.6091, 0.269], ["B", 0.9716, 0.1525, 0.3907], ["O", 0.0645, 0.726, 0.786], ["B", 0.6067, 0.0038, 0.7994], ["O", 0.1879, 0.7026, 0.6278], ["B", 0.447, 0.8299, 0.6948], ["O", 0.4677, 0.6443, 0.2311], ["O", 0.0669, 0.1744, 0.4264], ["O", 0.6391, 0.7459, 0.2813], ["O", 0.6038, 0.6997, 0.9128], ["O", 0.2119, 0.656, 0.2083], ["O", 0.9686, 0.2686, 0.6163], ["B", 0.2779, 0.9361, 0.5494], ["O", 0.8483, 0.3959, 0.3599], ["B", 0.6304, 0.2279, 0.7698], ["O", 0.4962, 0.9549, 0.4143], ["O", 0.1572, 0.9961, 0.2607], ["B", 0.2109, 0.7699, 0.2304], ["O", 0.1545, 0.338, 0.6768], ["O", 0.3293, 0.9105, 0.3433], ["O", 0.2058, 0.5043, 0.2761], ["P", 0.6509, 0.7792, 0.8056], ["B", 0.106, 0.3362, 0.6321], ["B", 0.8184, 0.2871, 0.329], ["O", 0.1234, 0.8004, 0.6986], ["O", 0.4619, 0.1001, 0.8827], ["O", 0.7982, 0.5724, 0.8905], ["O", 0.5712, 0.2064, 0.7258], ["B", 0.2875, 0.0384, 0.4648], ["O", 0.8277, 0.1286, 0.682], ["O", 0.463, 0.0828, 0.2833], ["B", 0.2143, 0.095, 0.5985], ["O", 0.6775, 0.1447, 0.2147], ["O", 0.5724, 0.3254, 0.3042], ["O", 0.1015, 0.2451, 0.2718], ["O", 0.6796, 0.6692, 0.5981], ["P", 0.3766, 0.9844, 0.8436], ["O", 0.5036, 0.6899, 0.8307], ["O", 0.7834, 0.3128, 0.4398], ["O", 0.2699, 0.8515, 0.8733], ["B", 0.5433, 0.434, 0.4966], ["O", 0.0984, 0.0639, 0.629], ["O", 0.158, 0.6084, 0.8889], ["H", 0.9066, 0.1561, 0.2156], ["H", 0.9178, 0.9401, 0.2197], ["H", 0.5907, 0.127, 0.2308], ["H", 0.1328, 0.0668, 0.2688], ["H", 0.8481, 0.5432, 0.9116], ["H", 0.7288, 0.7624, 0.8731], ["H", 0.1805, 0.5337, 0.8931], ["H", 0.3635, 0.3331, 0.8904]]}, "definitions": "The barrier for holes is the channel's valence edge less the insulator's, and that for electrons is the insulator's conduction edge less the channel's. By our own rule, the glass's valence edge passes over one filled level for every 20 anions, which in oxides usually puts it 0.2 to 0.7 eV under the highest, and with nitrogen can put it further. Its conduction edge passes over up to as many empty levels that are spread over fewer than ten atoms.", "run_times": ["r²SCAN and HSE06 on the channel in our DFT code, 2 runs (3 to 12 atoms): 22 to 28 s each on 16 vCPUs (AMD EPYC, Intel Xeon).", "melt, quench and vibrations of the glass with PET-MAD, 6 runs (124 atoms): 1,064 to 1,942 s each on 4 vCPUs (Intel Xeon).", "r²SCAN relaxation of the glass in our DFT code, 6 runs (124 atoms): 402 to 714 s each on 16 vCPUs (AMD EPYC).", "levels of the glass in our DFT code, once with HSE06 and twice with dielectric-dependent PBE0, 6 runs (124 atoms): 261 to 465 s each on 16 vCPUs (AMD EPYC, Intel Xeon).", "melt and quench of the film with PET-MAD, 16 runs (147 atoms): 931 to 3,254 s each on 4 vCPUs (AMD EPYC, Intel Xeon).", "relaxation of the sheet on the film with PET-MAD and D3, 16 runs (183 atoms): 341 to 824 s each on 4 vCPUs (AMD EPYC, Intel Xeon).", "r²SCAN+rVV10 relaxation of the stack in our DFT code, 16 runs (183 atoms): 63 to 159 s each on 16 vCPUs (AMD EPYC)."]}